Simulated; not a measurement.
{"formula": "NiV4S8", "space_group": "P6_3/mmc", "property": "altermagnetism and spin splitting", "method": {"name": "r²SCAN", "program": "dft", "known_error": "Its classing of a given order agreed with a second analysis for all 137 antiferromagnets in our tests, so it is as sure as the calculated order and structure."}, "notes": ["The remaining notes are on the crystal's structure and ground state.", "r²SCAN can give a metal moments that are too large, or that the real one lacks, and can choose the wrong order."], "caution": "The crystal's structure or ground state is in some doubt; see the notes after the results.", "structure": {"cell": {"a": 6.41, "c": 11.897}, "sites": [["Ni", "2a", 0, 0, 0], ["V", "2b", 0, 0, 0.25], ["V", "6h", 0.4964, 0.9928, 0.25], ["S", "4f", "1/3", "2/3", 0.1259], ["S", "12k", 0.1663, 0.3326, 0.6267]], "relaxed_in": "r²SCAN", "starting_structure": "a guess, made by putting other elements into another crystal's structure, and relaxing or resizing it with learned potentials"}, "values": {"is_altermagnet": false, "largest_spin_moment_within_a_sphere_μB": 1.23, "best_other_order_less_best_altermagnet_meV_per_magnetic_atom": -13}, "ground_state": {"method": "r²SCAN", "program": "dft", "energy_above_hull_meV_per_atom": 39, "magnetic_order": "antiferromagnetic", "kind_of_order_is_decided_in_this_method": false}, "notes_on_the_results": {"notes": ["In the calculated order, spins are parallel out to 3.14 Å, and opposed in 1/3 of the V1–V2 pairs at 3.21 Å and in 2/3 of the V2–V2 pairs at 3.27 Å. An element's sites are numbered as they come in the structure. The real crystal's pattern can be another.", "It isn't an altermagnet, since a translation takes one spin's atoms to the other's, which makes the two spins' bands the same at every k-point. Of the orders that were searched, the best altermagnet lies 13 meV per Ni or V atom higher. That compares the best order of each sort on the structure and k-points of the search's rougher runs, and so leaves out what each gains by relaxing.", "The remaining notes are on the crystal's structure and ground state.", "Another structure of this formula, one from the Materials Project in space group C2/m, lies 17 meV per atom below the crystal.", "The magnetic order is undecided, since the lowest states are too close to rank with confidence.", "In its magnetic order, a distortion shifts atoms by up to 0.04 Å, which is averaged out in the structure that is given.", "The ground state's bands, in r²SCAN, touch or overlap only slightly, and that functional can close a real gap."]}}